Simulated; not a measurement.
{"fragment": "Rh(C2H4)", "formula": "RhC2H4", "covered_by": "AlCl*, 6 in the cell, or 5.9 a nm²", "face": "RhAl(110)", "about": "Part of a network of reactions for the thermal atomic layer deposition of RhAl on itself. The slab was cut from the crystal at rev-vdW-DF2's lattice (a = 2.990 Å), and is 6.4 Å thick, with its lowest 50% of atoms held and Al and Rh outermost. In rev-vdW-DF2 it had the lowest surface energy of 8 endings of 5 low-index faces that aren't polar, each in its smallest cell, at chemical potentials midway between those of the film's equilibria with its two neighbouring solids. In rev-vdW-DF2's tests of this slab with Cl, CO and an adatom, a finer k-mesh than the energies' moved an energy of adsorption by up to 0.04 eV (2.3%), a wider cell (where the site was the same) by 0.009 eV (0.5%), and more held layers by 0.06 eV (3.7%), where the percentages are of those energies' mean size.", "method": "Plane-wave PAW DFT in our DFT code. rev-vdW-DF2 made the structures and vibrations, from starts that learned potentials proposed, and r²SCAN+rVV10, optB88-vdW and RPBE are single points on those structures. optB88-vdW is close kin to rev-vdW-DF2, so their agreement shows little. RPBE has no dispersion, so it binds large fragments too weakly, to the slab and to each other. A star marks what is adsorbed. Energies are electronic, with no zero-point energy unless they say so. PET-MAD ran with D3 dispersion. The slab is Al32Rh32, with its lowest 32 atoms held, in a cell of 1.01 nm² by 25 Å, with a dipole correction. Its k-mesh is 2×2 shifted for structures and 3×3 for energies, which are extrapolated from a Gaussian smearing of 0.2 eV. Each energy had a search for lower electronic states. rev-vdW-DF2's also tested for a magnet, and the other methods have spin only where it found one. In a bond or a structure the slab's atoms are marked (s) and the layer's (l), and z is from the slab's highest atom under the layer alone. Atoms count as bonded within 1.22 times the sum of their covalent radii plus 0.1 Å, and hollows of different stacking aren't told apart. Wavenumbers are with the slab held still, so by the reduced mass the stretch of a bond to one of its atoms is too low, by up to about half where that atom is much the lighter. The layer is held still too, so the stretch of a heavy atom's bond to one of its light atoms can be several times too low. The layer's copies are spectators, and whatever the equation names is added to them. Every structure has that same count, which stay whole on the slab but are arranged anew, and its energy is taken against the layer alone, as its own search arranged it, which needn't be the lowest way. What is added can squeeze the spectators into the rest of a small cell, which can cost more than on a wide face at this coverage. Only a metal atom that is added, bare or in a complex, may bond to spectators, and not if one of its ligands is their like. Any other bond to one counts as another species, and so as another step. Whether such a layer would form, or last at a process's temperature, isn't tested here.", "the_layer_alone_in_rev-vdW-DF2": {"copies_by_their_bonds": {"Al to 2 Al and 2 Rh": 6}, "contacts_of_bonding_length_between_copies": {"Al–Cl": 4, "Al–Al": 4}}, "known_errors": ["Against 9 binding energies of H, O and small molecules on Ru, Rh and Ir, derived from measurements, the mean absolute error was 0.33 eV (29% of the mean size) in rev-vdW-DF2, 0.49 (43%) in r²SCAN+rVV10, 0.33 (29%) in optB88-vdW and 0.29 (25%) in RPBE. In rev-vdW-DF2, all of them were too strong. RPBE's error is mostly that of NH₃ and two alkanes, which it binds too weakly or not at all. In rev-vdW-DF2, 7 differences between them of over 0.2 eV (0.61 on average) were 25% off, and 100% had the right sign. So rev-vdW-DF2 missed our pass mark (0.2 eV and 25%, with differences under 50% off and 85% right in sign). Trends between faces are barely tested. No measured case had a halogen, a precursor or a large ligand, or was on Mo or a compound.", "In all 26 whole reactions that were checked against tabulated enthalpies (of metal halides, carbonyls and RuO₄), all four methods put the way from the gaseous precursor to the film too far uphill, by a mean 1.6 to 1.9 eV a molecule (47% to 57% of the mean size). Their spread doesn't show this error, and how it's shared among the steps is unknown.", "That check is of clean faces. Among spectators only two values were checked, water's binding among O on Ru and CO's barrier to burning among O on Rh (with 0.44 of a layer, against the measured 0.5), and the mean absolute error was 0.18 eV (20% of the mean size) in rev-vdW-DF2, 0.33 (37%) in r²SCAN+rVV10, 0.18 (21%) in optB88-vdW and 0.27 (30%) in RPBE. These are too few for a pass.", "A lower arrangement may exist. A fragment that is no step's reactant has seldom had such a start.", "Of 161 random states and tops on covered faces, a search twice as long from another seed found one lower by over 0.1 eV for 29 (18%), by 1.12 eV at most, and only a higher one for 25. It found one for 1 of the 2 that had none.", "In 14 random cases with no spin in the narrower cells, VASP's r²SCAN+rVV10 gave the saddles' heights over their two ends within 0.008 eV of this program's on average (1.0% of their mean size), and 0.04 eV at worst."], "search": "The learned potential PET-MAD relaxed 72 starts, and then 32 changes to the lowest. Some were set aside, as it bonded to a spectator (21 starts); a spectator broke up (15 starts); it broke up (1 start). Another learned potential relaxed the lowest again. DFT relaxed 3 of the proposed structures.", "reaction": "Rh(solid) + 2 CH4(g) → Rh(C2H4)* + 2 H2(g)", "its_energy_eV": {"covered": {"rev-vdW-DF2": 0.29, "r²SCAN+rVV10": 0.31, "optB88-vdW": 0.24, "RPBE": 1.06, "range": "0.82 eV, 173% of their mean size (0.07 eV without RPBE)", "signs": "agree"}, "clean": {"rev-vdW-DF2": 2.0, "r²SCAN+rVV10": 2.11, "optB88-vdW": 1.89, "RPBE": 2.33}}, "rise_from_the_clean_face_eV": {"rev-vdW-DF2": -1.71, "r²SCAN+rVV10": -1.8, "optB88-vdW": -1.65, "RPBE": -1.26, "range": "0.54 eV, 34% of their mean size (0.15 eV without RPBE)", "signs": "agree"}, "in_rev-vdW-DF2": {"bonded": "Rh to 2 Al and 2 Rh; Rh to a spectator's Al (×3)", "bonded_on_the_clean_face": "Rh to 2 Al and 2 Rh", "bonds_to_the_slab_Å": {"Rh1–Al(s)": [2.49, 2.59], "Rh1–Rh(s)": [2.89, 3.02]}, "own_bonds_Å": {"Rh1–C2": 2.21, "C2–H3": 1.09, "C2–H4": 1.09, "Rh1–C5": 2.24, "C2–C5": 1.4, "C5–H6": 1.09, "C5–H7": 1.09}, "bader_charge_e": -1.82, "bader_charges_e": {"Rh1": -1.76, "C2": -0.12, "H3": 0.04, "H4": 0.05, "C5": -0.11, "H6": 0.05, "H7": 0.03}, "work_function_eV": {"the_layer_alone": 4.82, "with_it": 4.67}, "wavenumbers_cm-1": "82 134 151 168 182 203 331 407 645 790 906 927 938 1178 1210 1411 1489 3037 3040 3111 3130", "to_the_nearest_spectators_Å": ["Rh1–Al(l) 2.40", "Rh1–Al(l) 2.52", "Rh1–Al(l) 2.54"], "structure_Å": "Rh1 0.00 0.00 1.94; C2 1.34 0.06 3.70; H3 1.89 1.00 3.58; H4 1.97 -0.82 3.81; C5 0.03 0.07 4.18; H6 -0.41 -0.85 4.56; H7 -0.43 0.98 4.56; Al(s) -0.84 -1.36 -0.10; Al(s) 0.99 1.12 -0.05; Rh(s) -1.76 1.10 -0.07; Rh(s) 1.75 -1.37 -0.11; Al(l) -2.39 -0.26 1.97; Al(l) -0.92 2.35 2.00; Al(l) 0.81 -2.41 1.91"}, "doubts": ["Some of these results are doubtful; see the notes after them."], "notes_on_the_results": {"doubts": ["In rev-vdW-DF2 1 of 3 starts of Rh(C2H4)* didn't stay as they were. The lowest of those bonded to a spectator, or changed or pushed off one, 0.24 eV below the given state, which may be short-lived."]}, "run_times": ["a search for a fragment's layers with the learned potential PET-MAD (86 atoms): 1,918 s on 16 vCPUs (AMD EPYC).", "anneals by molecular dynamics, and relaxations with a learned potential, and not DFT (76 atoms): 115 s on one shared H100.", "relaxations with a learned potential, and not DFT, 2 runs (76 to 83 atoms): 1 to 3 s each on one shared H100.", "rev-vdW-DF2 relaxation of a slab in our DFT code, 7 runs (76 to 83 atoms): 50 to 138 s each on 16 vCPUs (AMD EPYC).", "rev-vdW-DF2 single point on a slab in our DFT code, with a search for lower electronic states, 3 runs (76 to 83 atoms): 17 to 379 s each on 16 vCPUs (AMD EPYC).", "a search for a fragment's poses with the learned potential PET-MAD (71 atoms): 347 s on 16 vCPUs (AMD EPYC).", "a search for a fragment's poses among spectators with the learned potential PET-MAD (83 atoms): 517 s on 16 vCPUs (Intel Xeon).", "r²SCAN+rVV10 single point on a slab in our DFT code, with a search for lower electronic states, 2 runs (76 to 83 atoms): 108 to 154 s each on 16 vCPUs (AMD EPYC).", "optB88-vdW single point on a slab in our DFT code, with a search for lower electronic states, 2 runs (76 to 83 atoms): 49 s each on 16 vCPUs (AMD EPYC, Intel Xeon).", "RPBE single point on a slab in our DFT code, with a search for lower electronic states, 2 runs (76 to 83 atoms): 35 to 37 s each on 16 vCPUs (AMD EPYC).", "rev-vdW-DF2 force constants of an adsorbate by finite differences in our DFT code, 2 runs (83 atoms): 193 to 291 s each on 16 vCPUs (AMD EPYC)."]}